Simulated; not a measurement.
{"material": "amorphous SiO₂/largely crystalline HfO₂ with an oxide layer of 50% La and 50% Ta", "family": "dipole layers between amorphous silica and largely crystalline hafnia", "design": {"dopant": "La", "codopant": "Ta", "share": 50}, "added_cations_1e14_per_cm2": {"La": 3.63, "Ta": 3.63}, "method": "Learned potentials made this structure. NEP89 quenched the two films, and PET-MAD relaxed them, and then, with every mass set to 25 u, melted the middle of the stack at 5000 K, held it at 3200 K for 4.5 ps, cooled it to 1400 K in 9 ps and then to 100 K, and relaxed it. r²SCAN at 500 eV (PAW, Γ point, dipole correction) then relaxed it for up to 12 steps, towards 0.12 eV/Å. Atoms tagged 0 stayed where the potentials put them, and those tagged 2 moved as one body. The undoped stacks' and crystalline oxides' values were calculated beforehand in the DFT code, with the same PAW files. A threshold shift is the vacuum step of a blank, which is the same stack with a layer of HfO₂, less this stack's.", "check_against_measurements": "This method missed its check: for six elements, differences between mean shifts were 0.32 V off, where 0.25 was allowed and predicting no change gives 0.44. That supports a large change's direction, and not its size. The other quantities are unchecked.", "limits": "There is no silicon channel, gate metal or fixed charge, and the layer was put at the interface by hand. The potentials have no explicit long-range electrostatics. PET-MAD's energies favour large dipoles more than r²SCAN's do, so it probably exaggerates differences between layers. The slab's free faces can set its gap. The melt's height is fixed by an assumed volume for each oxide, which the added thickness mostly repeats.", "note": "This is one small glass. Its step scatters from glass to glass by 0.6 to 1.2 V, depending on the layer, so only the mean of many is a prediction. A state's shares are as the DFT code divides it among the atoms, and another division would give other shares.", "zero_of_the_shifts": "The blank only adds HfO₂ to HfO₂, which should shift nothing, yet its vacuum step lies 0.26 ± 0.05 V from that of the stack with no layer, for an unknown cause. So the zero of these shifts is unsure by about that much, and those from the blank were mostly more negative than the measured ones.", "threshold_shift_of_all_cells_V": {"mean": -0.384, "standard_error": 0.066, "cells": 128, "mean_from_the_stack_with_no_layer": -0.119}, "r2SCAN": {"vacuum_step_hafnia_less_silica_eV": -1.758, "slab_gap_eV": 3.761, "highest_filled_state_shares": {"O": 0.95, "Si": 0.05, "Hf": 0.0, "Ta": 0.0, "La": 0.0}, "lowest_empty_state_shares": {"O": 0.38, "Si": 0.0, "Hf": 0.18, "Ta": 0.41, "La": 0.03}, "threshold_shift_V": 0.389, "largest_force_left_eV_per_angstrom": 0.407, "dopants": {"La": {"effective_coordination_number": 4.68, "oxygen_bond_angstrom": 2.405, "share_of_its_oxygens_on_Si": 0.35, "share_of_its_oxygens_on_Hf": 0.41}, "Ta": {"effective_coordination_number": 4.86, "oxygen_bond_angstrom": 1.915, "share_of_its_oxygens_on_Si": 0.24, "share_of_its_oxygens_on_Hf": 0.62}}, "Si_O_Si_bridges": 44, "oxygens_on_one_Si": 9, "O_O_bonds": 0}, "structure_from_the_learned_potentials": {"cell_angstrom": [10.5, 10.5, 30.0], "elements": "O O Si O O O O Si Si O O Si O O O Si O O Si Si Si O O Si O O O Si O O Si Si O O O O O Si Si O O O Si Si O O Si O O Si O O O O O O O O O Si O Si Si O O O O Si Si O O Si Hf O O O Hf Hf O O O Hf O Hf O Hf Hf O O Hf Hf O O O O Hf O O O O Hf Hf O Hf Hf O O O O O O O O O Hf Hf Hf Hf O O O O O Hf O O Hf O O O O Hf O O O Hf Hf O O O Hf O O O Ta Ta La O La O La O La O Ta Ta O O O O O O O O O O O O", "tags": "100010111010110001101101111100110011101101010001000101011110010100001000112212121111212222222122211212122112112211121222122111111112122211221221111111111111111111111111", "positions_angstrom": [[8.794, 1.556, 11.834], [0.514, 7.755, 8.275], [7.578, 5.099, 6.313], [5.448, 2.96, 7.668], [1.524, 4.49, 14.251], [6.96, 9.418, 6.096], [3.781, 6.697, 15.129], [9.572, 4.364, 10.772], [3.385, 0.09, 9.772], [1.35, 4.02, 5.729], [5.571, 9.024, 15.194], [0.034, 3.964, 6.713], [0.789, 1.606, 11.198], [7.488, 9.701, 13.462], [3.249, 5.728, 5.959], [6.077, 6.374, 8.567], [7.47, 6.648, 5.74], [9.894, 5.804, 10.034], [9.84, 1.308, 10.445], [3.808, 7.034, 6.723], [4.307, 3.982, 11.618], [9.692, 3.004, 9.939], [5.039, 7.69, 5.894], [10.406, 9.049, 11.745], [1.964, 6.156, 12.399], [2.841, 0.17, 11.308], [6.385, 1.41, 10.79], [5.249, 6.829, 11.453], [6.71, 7.757, 8.0], [0.316, 5.029, 7.905], [6.288, 0.016, 9.974], [7.147, 9.377, 15.073], [4.504, 6.445, 8.097], [2.979, 3.756, 7.8], [0.621, 9.996, 12.909], [4.814, 9.852, 9.95], [2.751, 3.751, 11.975], [4.164, 3.02, 8.624], [1.637, 0.731, 12.263], [9.857, 10.103, 10.734], [4.05, 3.232, 5.476], [1.986, 6.201, 9.731], [5.555, 2.891, 6.061], [1.536, 4.612, 12.63], [9.461, 0.794, 8.907], [3.743, 1.508, 9.033], [9.966, 0.881, 7.378], [7.196, 9.42, 10.769], [0.534, 10.145, 7.065], [2.902, 4.169, 6.209], [2.411, 9.718, 8.804], [6.094, 6.378, 10.159], [6.595, 4.036, 5.549], [4.812, 5.456, 12.218], [0.008, 2.388, 7.101], [9.099, 8.144, 12.2], [6.358, 7.569, 12.411], [3.818, 7.552, 11.152], [1.135, 8.194, 11.143], [0.559, 6.25, 8.916], [9.084, 4.483, 6.148], [7.552, 8.702, 12.162], [1.488, 8.949, 7.719], [4.5, 3.841, 10.012], [8.576, 0.774, 6.568], [6.12, 1.372, 5.886], [6.996, 5.216, 7.849], [7.029, 0.372, 6.822], [2.261, 7.056, 11.095], [2.605, 8.134, 6.833], [6.599, 0.377, 8.446], [6.583, 7.89, 6.376], [1.515, 1.749, 18.909], [2.868, 0.172, 18.787], [6.457, 5.437, 24.516], [1.538, 0.189, 22.71], [4.143, 3.411, 20.354], [2.649, 8.936, 22.991], [5.778, 6.374, 16.908], [9.315, 3.687, 22.511], [7.726, 0.216, 19.1], [1.644, 5.423, 19.181], [5.695, 9.278, 17.864], [9.321, 3.687, 20.345], [4.015, 1.939, 24.48], [1.648, 8.933, 18.274], [0.062, 0.185, 24.097], [4.068, 0.189, 22.516], [9.263, 1.938, 24.471], [2.652, 1.938, 23.0], [7.899, 5.436, 22.988], [9.262, 5.441, 24.467], [6.458, 8.932, 24.516], [8.447, 8.194, 18.521], [1.206, 1.937, 24.524], [5.314, 0.183, 24.1], [4.065, 3.686, 22.516], [0.159, 5.333, 20.597], [0.601, 7.306, 19.132], [6.784, 3.684, 22.709], [4.22, 7.387, 20.39], [5.312, 7.184, 24.094], [0.039, 2.044, 20.29], [5.313, 3.685, 24.101], [7.901, 1.936, 22.993], [8.07, 5.441, 20.804], [3.119, 5.553, 20.709], [1.535, 3.687, 22.71], [5.391, 4.33, 19.179], [2.916, 9.13, 16.611], [9.312, 7.185, 22.504], [6.785, 0.185, 22.706], [7.295, 4.346, 16.597], [9.801, 5.618, 16.006], [4.039, 0.206, 20.413], [0.06, 3.686, 24.099], [9.358, 7.436, 16.836], [2.649, 5.438, 22.994], [1.205, 5.439, 24.518], [9.317, 0.19, 22.509], [1.98, 5.468, 17.15], [4.063, 7.184, 22.51], [6.458, 1.933, 24.52], [4.566, 8.057, 16.628], [8.156, 2.015, 20.956], [0.349, 10.258, 19.256], [9.287, 0.377, 20.409], [2.808, 1.811, 20.915], [2.62, 3.54, 19.07], [2.906, 8.888, 20.857], [3.268, 7.419, 18.613], [0.06, 7.186, 24.091], [8.369, 8.872, 20.869], [1.532, 7.187, 22.699], [4.015, 8.934, 24.466], [7.899, 8.935, 22.986], [6.767, 5.433, 18.43], [6.116, 7.066, 19.554], [6.783, 7.186, 22.698], [1.207, 8.933, 24.516], [9.347, 6.959, 20.24], [9.264, 8.937, 24.461], [4.013, 5.439, 24.471], [5.472, 9.211, 20.607], [9.286, 4.158, 17.098], [6.884, 9.004, 19.262], [6.643, 1.788, 17.574], [5.19, 1.738, 19.851], [6.062, 5.099, 14.882], [8.01, 8.054, 15.518], [9.34, 1.226, 14.341], [4.129, 4.038, 15.484], [3.028, 0.876, 15.7], [2.022, 1.452, 13.623], [2.738, 5.214, 15.515], [7.225, 2.671, 12.01], [0.336, 8.659, 16.785], [8.01, 4.292, 11.386], [4.855, 1.61, 16.557], [8.835, 5.926, 18.331], [0.066, 4.298, 12.085], [5.343, 3.099, 12.472], [0.155, 3.929, 18.474], [1.343, 1.6, 17.008], [7.563, 2.726, 13.83], [9.375, 2.605, 16.134], [8.103, 3.544, 18.714], [7.729, 0.211, 15.777]]}, "structure_after_r2SCAN": {"cell_angstrom": [10.5, 10.5, 30.0], "elements": "O O Si O O O O Si Si O O Si O O O Si O O Si Si Si O O Si O O O Si O O Si Si O O O O O Si Si O O O Si Si O O Si O O Si O O O O O O O O O Si O Si Si O O O O Si Si O O Si Hf O O O Hf Hf O O O Hf O Hf O Hf Hf O O Hf Hf O O O O Hf O O O O Hf Hf O Hf Hf O O O O O O O O O Hf Hf Hf Hf O O O O O Hf O O Hf O O O O Hf O O O Hf Hf O O O Hf O O O Ta Ta La O La O La O La O Ta Ta O O O O O O O O O O O O", "tags": "100010111010110001101101111100110011101101010001000101011110010100001000112212121111212222222122211212122112112211121222122111111112122211221221111111111111111111111111", "positions_angstrom": [[8.753, 1.519, 11.698], [0.514, 7.755, 8.275], [7.578, 5.099, 6.313], [5.448, 2.96, 7.668], [1.453, 4.441, 14.178], [6.96, 9.418, 6.096], [3.742, 6.532, 15.19], [9.598, 4.344, 10.712], [3.403, 0.078, 9.752], [1.35, 4.02, 5.729], [5.816, 8.857, 15.132], [0.034, 3.964, 6.713], [0.775, 1.602, 11.376], [7.654, 9.635, 13.387], [3.249, 5.728, 5.959], [6.077, 6.374, 8.567], [7.47, 6.648, 5.74], [9.88, 5.807, 10.009], [9.906, 1.301, 10.434], [3.808, 7.034, 6.723], [4.308, 3.967, 11.618], [9.849, 2.985, 9.904], [5.039, 7.69, 5.894], [10.466, 8.993, 11.68], [1.989, 6.146, 12.368], [2.863, 0.155, 11.288], [6.295, 1.356, 10.802], [5.284, 6.788, 11.451], [6.71, 7.757, 8.0], [0.316, 5.029, 7.905], [6.284, -0.026, 9.956], [7.372, 9.235, 14.994], [4.504, 6.445, 8.097], [2.979, 3.756, 7.8], [0.657, 9.897, 12.898], [4.815, 9.806, 9.912], [2.749, 3.723, 11.956], [4.164, 3.02, 8.624], [1.691, 0.643, 12.306], [9.984, 10.096, 10.691], [4.05, 3.232, 5.476], [2.0, 6.163, 9.7], [5.555, 2.891, 6.061], [1.529, 4.609, 12.587], [9.461, 0.794, 8.907], [3.743, 1.508, 9.033], [9.966, 0.881, 7.378], [7.26, 9.418, 10.704], [0.534, 10.145, 7.065], [2.902, 4.169, 6.209], [2.411, 9.718, 8.804], [6.115, 6.323, 10.151], [6.595, 4.036, 5.549], [4.82, 5.422, 12.202], [0.008, 2.388, 7.101], [9.157, 8.071, 12.055], [6.397, 7.582, 12.337], [3.862, 7.517, 11.117], [1.212, 8.18, 11.072], [0.559, 6.25, 8.916], [9.084, 4.483, 6.148], [7.62, 8.65, 12.07], [1.488, 8.949, 7.719], [4.529, 3.814, 10.018], [8.576, 0.774, 6.568], [6.12, 1.372, 5.886], [6.996, 5.216, 7.849], [7.029, 0.372, 6.822], [2.312, 7.02, 11.055], [2.605, 8.134, 6.833], [6.599, 0.377, 8.446], [6.583, 7.89, 6.376], [1.768, 1.57, 18.873], [3.178, 0.048, 18.7], [6.757, 5.262, 24.433], [1.838, 0.014, 22.627], [4.399, 3.275, 20.267], [2.949, 8.761, 22.909], [5.902, 6.165, 16.877], [9.615, 3.513, 22.428], [8.08, 0.049, 18.997], [1.809, 5.192, 19.222], [6.029, 9.196, 17.723], [9.524, 3.492, 20.277], [4.315, 1.764, 24.397], [1.979, 8.774, 18.203], [0.363, 0.011, 24.014], [4.368, 0.015, 22.433], [9.564, 1.764, 24.388], [2.952, 1.764, 22.918], [8.199, 5.262, 22.905], [9.562, 5.267, 24.384], [6.759, 8.757, 24.433], [8.774, 8.027, 18.414], [1.506, 1.762, 24.441], [5.614, 0.009, 24.018], [4.366, 3.511, 22.434], [0.36, 5.116, 20.582], [0.964, 7.192, 19.298], [7.085, 3.51, 22.626], [4.544, 7.242, 20.294], [5.612, 7.009, 24.011], [0.309, 1.875, 20.265], [5.613, 3.51, 24.019], [8.201, 1.761, 22.91], [8.34, 5.268, 20.738], [3.377, 5.418, 20.626], [1.836, 3.512, 22.627], [5.646, 4.319, 19.239], [3.202, 9.136, 16.519], [9.613, 7.011, 22.422], [7.085, 0.011, 22.623], [7.546, 4.181, 16.54], [10.117, 5.392, 15.94], [4.344, 0.05, 20.32], [0.36, 3.512, 24.016], [9.617, 7.228, 16.714], [2.949, 5.264, 22.911], [1.505, 5.265, 24.435], [9.617, 0.016, 22.426], [1.966, 5.622, 17.29], [4.363, 7.01, 22.427], [6.758, 1.758, 24.437], [4.757, 7.866, 16.523], [8.415, 1.81, 20.874], [0.666, 10.132, 19.149], [9.6, 0.193, 20.337], [3.105, 1.639, 20.839], [2.87, 3.383, 19.002], [3.229, 8.74, 20.774], [3.72, 7.472, 18.486], [0.36, 7.012, 24.008], [8.669, 8.705, 20.779], [1.832, 7.012, 22.616], [4.316, 8.76, 24.383], [8.199, 8.761, 22.903], [7.001, 5.308, 18.313], [6.463, 6.956, 19.473], [7.083, 7.011, 22.616], [1.507, 8.759, 24.433], [9.622, 6.811, 20.168], [9.564, 8.763, 24.378], [4.314, 5.265, 24.388], [5.789, 9.087, 20.485], [9.495, 3.966, 17.032], [7.186, 8.843, 19.117], [7.009, 1.588, 17.526], [5.426, 1.616, 19.635], [5.816, 4.143, 15.036], [8.333, 7.991, 15.425], [9.44, 1.141, 14.196], [3.597, 3.822, 15.734], [3.36, 0.948, 15.663], [2.131, 1.274, 13.696], [2.498, 5.234, 15.574], [7.209, 2.623, 11.931], [0.658, 8.344, 16.765], [8.016, 4.201, 11.251], [5.48, 2.051, 15.94], [9.096, 5.749, 18.239], [0.054, 4.318, 12.039], [5.317, 3.064, 12.516], [0.347, 3.702, 18.433], [1.674, 1.518, 16.956], [7.608, 2.619, 13.745], [9.529, 2.371, 16.107], [8.3, 3.35, 18.644], [7.932, 0.091, 15.692]]}, "run_times": ["melt and quench of 2 cells with the learned potential PET-MAD, 64 runs (168 atoms): 2,310 to 6,753 s each on 4 vCPUs (AMD EPYC, Intel Xeon).", "r²SCAN relaxation, 128 runs (168 atoms): 128 to 709 s each on 16 vCPUs (AMD EPYC, Intel Xeon).", "HSE06 single point, 4 runs (168 atoms): 451 to 754 s each on 16 vCPUs (AMD EPYC)."]}